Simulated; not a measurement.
{"formula": "TmYO2(CN2)", "space_group": "P3m1", "property": "relaxed structure and formation energy", "method": {"name": "r²SCAN", "program": "our DFT code", "known_error": "On compounds of trivalent lanthanides with 4f in the core in our tests, it missed measured volumes by 1.5% and five formation enthalpies by 0.1 eV per atom on average. Its competing phases and elements may have used any of our builds. Put on one zero, their energies agreed within 0.13 meV per atom in nine of ten, but about one magnetic run in fifty ended in another state."}, "notes": ["A learned potential took the relaxation's first steps, and DFT finished it. No distortion of lower symmetry was looked for, except any that an order of spins or orbitals brings, so the crystal may be unstable against one.", "The hull is built from a list of measured and predicted phases of these elements, in the same method. Most of those were relaxed by a learned potential and then loosely by DFT, which in a few left the potential's cell as it was.", "A label such as O1 counts that element's sites, in the structure's order.", "Our list of phases has no other structure of this formula, so none was compared.", "Tm is calculated as trivalent, with its 4f electrons held in the core, so their moment and levels are left out. Its PAW file is pslibrary's, regenerated with an added f projector that was set by agreement with VASP.", "Holding 4f in the core leaves false steps in formation energy from one lanthanide to the next. In our tests against measurement, and relative to La₂O₃, the sesquioxides in plain r²SCAN are bound too weakly by 0.4 eV for each Pr, 0.25 for Nd and 0.1 for Sm, and too strongly by up to 0.1 for Tb to Er and 0.2 for Tm. Gd's and Lu's, with 4f in the valence, are 0.15 and 0.2 too weak on that scale. The steps are smaller in alloys. The energy above the hull mostly cancels these steps. A frozen 4f shell overstates the lanthanides' contraction. In our r²SCAN tests against measured cells, insulators' volumes were typically 2% too large with Pr or Nd and 1 to 2% too small with Dy to Tm, against 0.5% too large with Y, La or Lu. Tm's empty 4f level may really lie below the conduction band, and narrow the gap.", "The gap in r²SCAN is usually too narrow, unless a real 4f level lies inside it."], "structure": {"cell": {"a": 3.668, "c": 8.132}, "sites": [["Tm", "1a", 0, 0, 0], ["Y", "1b", "1/3", "2/3", 0.3532], ["C", "1c", "2/3", "1/3", 0.678], ["O", "1a", 0, 0, 0.2751], ["O", "1b", "1/3", "2/3", 0.0696], ["N", "1c", "2/3", "1/3", 0.5269], ["N", "1c", "2/3", "1/3", 0.8286]], "relaxed_in": "r²SCAN", "before_relaxation": {"source": "a calculated one from the Open Quantum Materials Database", "space_group": "P3m1", "cell": {"a": 3.673, "c": 8.114}, "sites": [["Tm", "1a", 0, 0, 0], ["Y", "1b", "1/3", "2/3", 0.3538], ["C", "1c", "2/3", "1/3", 0.6772], ["O", "1a", 0, 0, 0.2753], ["O", "1b", "1/3", "2/3", 0.0688], ["N", "1c", "2/3", "1/3", 0.5248], ["N", "1c", "2/3", "1/3", 0.8292]]}}, "values": {"formation_energy_eV_per_atom": -2.437, "energy_above_hull_meV_per_atom": 3, "band_gap_eV": 4.41, "gap_is_direct": true, "least_direct_gap_eV": 4.41, "density_g_per_cm3": 5.78, "volume_Å3_per_atom": 13.54, "magnetic_order_without_4f_moments": "none", "dimensions_of_bonding": 3, "is_polar": true, "nearest_neighbours_Å": {"C–N": 1.22, "Tm–O": 2.19, "Y–O": 2.21}, "neighbours": {"Tm": "4 O (3 at 2.19 and 1 at 2.24 Å) and 3 N at 2.54 Å", "Y": "4 O (3 at 2.21 and 1 at 2.31 Å) and 3 N at 2.55 Å", "C": "2 N at 1.22 and 1.23 Å (180° apart)", "O1": "3 Y at 2.21 Å and 1 Tm at 2.24 Å", "O2": "3 Tm at 2.19 Å and 1 Y at 2.31 Å", "N1": "1 C at 1.23 Å and 3 Y at 2.55 Å", "N2": "1 C at 1.22 Å and 3 Tm at 2.54 Å"}, "shortest_distances_of_other_pairs_Å": {"Tm–Y": 3.57, "Tm–Tm": 3.67, "Y–Y": 3.67}, "lowest_mixture_of_other_formulas": [{"formula": "Tm2O2(CN2)", "space_group": "P-3m1", "share_of_atoms": 0.5, "formation_energy_eV_per_atom": -2.479, "structure_is_from": "the Materials Project"}, {"formula": "Y2O2(CN2)", "space_group": "P-3m1", "share_of_atoms": 0.5, "formation_energy_eV_per_atom": -2.399, "structure_is_from": "the Materials Project"}], "energy_above_that_mixture_meV_per_atom": 3}, "notes_on_the_results": {"notes": ["Through its 4 O and 3 N, Tm shares edges with 6 Tm and 3 Y. Through its 4 O and 3 N, Y shares edges with 3 Tm and 6 Y. That count leaves out C.", "The formation energy is relative to hcp Tm (taken without spin, though weak 5d moments would lower that metal by about 25 meV per atom in r²SCAN with 4f frozen), hcp Y (ferromagnetic in r²SCAN, unlike the real metal; the moments lower that metal by about 40 meV per Y atom), graphite, O₂ molecules and N₂ molecules.", "No moments survive from a start with parallel spins.", "The band gap is direct, at Γ. The valence bands are as high at a point near k = (0.05, 0, 0.12), to within 0.01 eV. Here k is in the reciprocal axes of the conventional cell."]}, "run_times": {"relaxation_and_ground_state": ["The learned potential PET-OMat, first guess at the structure, which DFT may not use (7 atoms): 12 s on 4 vCPUs (AMD EPYC).", "Our DFT code, r²SCAN single point, 2 runs (7 atoms): 9 s (500 k-points) and 12 s (144 k-points, spin-polarised) on 4 vCPUs (Intel Xeon).", "Our DFT code, r²SCAN relaxation (7 atoms, 144 k-points, 6 steps): 11 s on 4 vCPUs (Intel Xeon).", "Our DFT code, r²SCAN single point with band energies, 5 runs (7 atoms, 108 k-points): from 5 s (bands at 4 k-points) to 10 s (bands at 99 k-points) on 4 vCPUs, summing to 34 s.", "Together these used 5.2 vCPU-minutes."]}}